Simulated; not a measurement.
{"formula": "ScMg2Au4Zn", "space_group": "R-3m", "property": "Mössbauer parameters", "of": {"nucleus": "197Au"}, "method": {"name": "r²SCAN", "program": "dft", "known_error": "Those of linear gold(I) were 11 to 38% too small, and those of square-planar gold(III) up to 1.9 mm/s off, most of all where the measured one is near zero."}, "notes": ["Spin–orbit coupling is left out, which can move the gradients at and beside Au. In our tests it moved some heavy elements' by next to nothing, and Bi's in Bi₂Se₃ by over half.", "The line was fitted to shifts from −1.47 to +2.45 mm/s, so one outside that range may be further off."], "values": {"sites": {"Au1": {"isomer_shift_mm_per_s": null, "quadrupole_splitting_mm_per_s": 0.77, "Vzz_1e21_V_per_m2": 7.26, "asymmetry": 0, "Vzz_axis": "along c (along its bonds to Mg and Sc)"}, "Au2": {"isomer_shift_mm_per_s": null, "quadrupole_splitting_mm_per_s": -0.34, "Vzz_1e21_V_per_m2": -3.2, "asymmetry": 0, "Vzz_axis": "along c (along its bonds to Mg and Zn)"}}}, "structure": {"cell": {"a": 4.623, "c": 22.736}, "sites": [["Sc", "3a", 0, 0, 0], ["Mg", "6c", 0, 0, 0.2483], ["Au", "6c", 0, 0, 0.1249], ["Au", "6c", 0, 0, 0.3801], ["Zn", "3b", 0, 0, 0.5]], "relaxed_in": "r²SCAN", "starting_structure": "a calculated one from the Alexandria database"}, "ground_state": {"method": "r²SCAN", "program": "dft", "energy_above_hull_meV_per_atom": 64, "magnetic_order": "none"}, "notes_on_the_results": {"notes": ["The parameters are for atoms at rest. Velocities are for the γ ray of 77.3 keV. The splitting has the sign of eQVzz, for the ground level's tabulated quadrupole moment Q of +547 mb (Stone, IAEA, INDC(NDS)-0833, 2021). A site's number counts its element's sites in the structure's order.", "At Au1 the isomer shift comes out as +3.83 mm/s.", "At Au2 the isomer shift comes out as +5.32 mm/s.", "By Löwdin's projections in the DFT code, Au1's d orbitals hold 9.78 electrons, and dxy + dx²−y² − (dxz + dyz)/2 − dz² is +0.03, with z along the axis of Vzz; Au2's d orbitals hold 9.73 electrons, and dxy + dx²−y² − (dxz + dyz)/2 − dz² is −0.01, with z along the axis of Vzz. These counts move charge from anions to cations, so they compare only between sites with like neighbours, and to about 0.03 electron. A positive imbalance makes Vzz more positive, but uneven p orbitals, which aren't counted, often outweigh it.", "The isomer shift is against a source in Pt, from the density at the nucleus by a straight line that is fitted to the measured shifts of 12 sites. It misses those by nearly a fifth of their range, so the shift isn't given as a value."]}, "run_times": {"this_property": ["r²SCAN single point with electric field gradients (8 atoms, 2,916 k-points): 60 s on 4 vCPUs (Intel Xeon).", "r²SCAN single point with electric field gradients on a coarser k-mesh as a check (8 atoms, 1,372 k-points): 79 s on 4 vCPUs (Intel Xeon).", "r²SCAN single point (8 atoms, 784 k-points): 18 s on 4 vCPUs (AMD EPYC).", "Together these used 10 vCPU-minutes."]}}